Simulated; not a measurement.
{"formula": "Cu2Al", "space_group": "I4/mmm", "property": "Bader charges", "method": {"name": "r²SCAN, with Bader's analysis of the density", "program": "our DFT code", "known_error": "In our tests on over 100 crystals, our DFT code's and VASP's mean charges of an element differed by 0.01 e in the median, and by about 0.3 e at most, in perchlorates, where our DFT code's match a calculation with all the electrons."}, "notes": ["A Bader charge is not an oxidation state: in a salt it's usually smaller, and in an alloy it also counts how the atoms share the space.", "Our own script averages the atoms' charges, and gives any maximum of the density on a bond between two like atoms of a non-metal or metalloid to those atoms.", "Electrons between the atoms, as in an electride, count as an atom's unless the density has a maximum there."], "values": {"mean_charges_e": {"Cu": -0.81, "Al": 1.63}, "mean_basin_volumes_Å3": {"Cu": 14.9, "Al": 7.2}}, "structure": {"cell": {"a": 3.005, "c": 8.171}, "sites": [["Cu", "4e", 0, 0, 0.3327], ["Al", "2a", 0, 0, 0]], "relaxed_in": "r²SCAN", "starting_structure": "a calculated one from the Alexandria database"}, "ground_state": {"method": "r²SCAN", "program": "our DFT code", "energy_above_hull_meV_per_atom": 12, "magnetic_order": "none"}, "run_times": {"this_property": ["Our DFT code, r²SCAN single point with Bader charges (3 atoms, 6,561 k-points): 17 s on 4 vCPUs (AMD EPYC)."]}}